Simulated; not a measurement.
{"formula": "La2Au15Sn2", "space_group": "R-3m", "property": "relaxed structure and formation energy", "method": {"name": "r²SCAN", "program": "dft", "known_error": "On alloys and other crystals with few anions or none in our tests, it missed measured formation enthalpies by 0.05 eV per atom and volumes by 1.5% on average. Its competing phases and elements may have used any of our builds. Put on one zero, their energies agreed within 0.13 meV per atom in nine of ten, but about one magnetic run in fifty ended in another state."}, "notes": ["A learned potential took the relaxation's first steps, and DFT finished it. No distortion of lower symmetry was looked for, except any that an order of spins or orbitals brings, so the crystal may be unstable against one.", "The values with spin–orbit coupling rest on a further run, with no atom moved. All the others leave it out.", "The hull is built from a list of measured and predicted phases of these elements, in the same method. Most of those were relaxed by a learned potential and then loosely by DFT, which in a few left the potential's cell as it was.", "In our tests the cohesive energies of 22 transition metals missed by 0.4 eV per atom on average, and a compound carries its elements' errors in proportion.", "The states at the Fermi level are averaged over about 0.1 eV.", "A label such as Au1 counts that element's sites, in the structure's order.", "The formation energy is relative to double hcp La, fcc Au and grey Sn.", "Our list of phases has no other structure of this formula, so none was compared.", "r²SCAN puts grey tin, the reference for Sn, about 0.1 eV per atom too far below white tin, the metal (against the real difference in Mehl et al., arXiv:2010.07168). So a metal's formation energy can be about 0.1 eV too high for each Sn atom, as our fit to measured intermetallics also finds, with a wide scatter. That changes its energy above the hull only where elemental Sn is a competing phase."], "values": {"formation_energy_eV_per_atom": -0.331, "energy_above_hull_meV_per_atom": 53, "cohesive_energy_eV_per_atom": 3.79, "band_gap_eV": 0.0, "states_at_fermi_level_per_eV_per_atom": 0.44, "unenhanced_sommerfeld_coefficient_mJ_per_K2_per_mol_of_atoms": 1.03, "density_g_per_cm3": 14.85, "volume_Å3_per_atom": 20.42, "magnetic_order": "none", "formation_energy_with_spin_orbit_eV_per_atom": -0.339, "band_gap_with_spin_orbit_eV": 0.0, "states_at_fermi_level_with_spin_orbit_per_eV_per_atom": 0.44, "dimensions_of_bonding": 3, "is_polar": false, "nearest_neighbours_Å": {"Au–Au": 2.73, "Sn–Sn": 2.85, "La–Au": 3.33}, "neighbours": {"La": "18 Au at 3.33 to 3.80 Å and 1 Sn at 3.49 Å", "Au1": "8 Au (4 at 2.83 and 4 at 2.87 Å), 2 Sn at 2.96 Å and 2 La at 3.80 Å [icosahedron]", "Au2": "8 Au at 2.82 to 3.10 Å, 2 La at 3.33 Å and 2 Sn at 3.42 Å", "Au3": "8 Au at 2.73 to 2.97 Å, 1 Sn at 3.11 Å and 3 La (1 at 3.38, 1 at 3.57 and 1 at 3.77 Å) [icosahedron]", "Sn": "1 Sn at 2.85 Å, 12 Au (3 at 2.96, 3 at 3.11 and 6 at 3.42 Å) and 1 La at 3.49 Å"}, "lowest_mixture_of_other_formulas": [{"formula": "LaAu6", "space_group": "C2/c", "share_of_atoms": 0.737, "formation_energy_eV_per_atom": -0.484, "structure_is_by_analogy": true}, {"formula": "AuSn", "space_group": "P6_3/mmc", "share_of_atoms": 0.21, "formation_energy_eV_per_atom": -0.13, "structure_is_from": "the Materials Project"}, {"formula": "Au", "share_of_atoms": 0.053}], "energy_above_that_mixture_meV_per_atom": 53}, "structure": {"cell": {"a": 9.741, "c": 14.162}, "sites": [["La", "6c", 0, 0, 0.3469], ["Au", "9d", 0.5, 0, 0.5], ["Au", "18f", 0.3186, 0, 0], ["Au", "18h", 0.1608, 0.8392, 0.4888], ["Sn", "6c", 0, 0, 0.1007]], "relaxed_in": "r²SCAN", "before_relaxation": {"source": "a calculated one from the Alexandria database", "space_group": "R-3m", "cell": {"a": 9.789, "c": 14.387}, "sites": [["La", "6c", 0, 0, 0.348], ["Au", "9d", 0.5, 0, 0.5], ["Au", "18f", 0.3175, 0, 0], ["Au", "18h", 0.1609, 0.8391, 0.4878], ["Sn", "6c", 0, 0, 0.1001]]}}, "notes_on_the_results": {"notes": ["No lower state came from starting with parallel spins."]}, "run_times": {"relaxation_and_ground_state": ["The learned potential PET-MAD, first guess at the structure, which DFT may not use (19 atoms): 16 s on 4 vCPUs (AMD EPYC).", "r²SCAN single point, 2 runs (19 atoms): 30 s (108 k-points, light settings) and 34 s (3×3×3 k-mesh, spin-polarised) on 4 vCPUs (Intel Xeon).", "r²SCAN single point, 3 runs (19 atoms): from 10 s to 17 s (both of those: 108 k-points, spin-polarised, light settings) on 16 vCPUs (Intel Xeon), summing to 39 s.", "r²SCAN relaxation, 2 runs (19 atoms): 39 s (108 k-points, 9 steps) and 59 s (256 k-points, 7 steps) on 16 vCPUs (Intel Xeon).", "r²SCAN single point with band energies (19 atoms, 112 k-points, bands at 101 k-points): 27 s on 16 vCPUs (Intel Xeon).", "r²SCAN single point with density of states (19 atoms, 50 k-points, 400-point k-mesh for the density of states): 18 s on 16 vCPUs (Intel Xeon).", "r²SCAN+SOC single point with density of states (19 atoms, 50 k-points, 400-point k-mesh for the density of states): 48 s on 16 vCPUs (Intel Xeon).", "Together these used 67 vCPU-minutes."]}}